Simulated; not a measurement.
{"formula": "C15H12CuIN2O", "space_group": "P-1", "property": "electric field gradients and quadrupole couplings", "method": {"name": "r²SCAN+rVV10", "program": "dft", "known_error": "In our tests on 74 crystals, 83 quadrupole couplings of various elements lay typically 10% from the measured ones, and within 25% four times in five, though small ones can be far off."}, "notes": ["The gradients are for atoms at rest. Vzz is the tensor's principal value of largest size. A coupling is the size of eQVzz/h, for the isotope's tabulated quadrupole moment Q (Stone, IAEA, INDC(NDS)-0833, 2021). A site's number counts its element's sites in the structure's order.", "Spin–orbit coupling is left out, which can move the gradients at and beside I. In our tests it moved some heavy elements' by next to nothing, and Bi's in Bi₂Se₃ by over half.", "Our tests had no ²H, and no ¹⁴N in a molecule. Where water or a CH₃, NH₃ or NH₄ group turns, a measured coupling is an average, and can be far smaller.", "The remaining notes are on the crystal's structure and ground state.", "r²SCAN binds monovalent Cu in oxides too weakly against divalent Cu and the metal, by about 0.1 eV for each Cu atom in our test against measurement. So it makes Cu₂O unstable against CuO and Cu, though the real one is stable. r²SCAN binds monovalent Cu in halides too weakly against divalent Cu and the metal, by 0.3 to 0.5 eV for each Cu atom in our tests against measurement. So it makes the real CuCl, CuBr and CuI unstable, and halides with less Cu too stable.", "r²SCAN+rVV10 puts Cu's and Ag's filled d levels too high, so such a compound's gap is typically 0.6 to 1.1 eV too narrow, and can close."], "caution": "Some of these results are doubtful; see the notes after them.", "structure": {"cell": {"a": 8.25, "b": 9.249, "c": 10.67, "alpha": 74.5, "beta": 74.32, "gamma": 64.46}, "sites": [["N", "2i", 0.1604, 0.2122, 0.2582], ["N", "2i", 0.26, 0.0373, 0.9803], ["H", "2i", 0.0196, 0.4796, 0.8461], ["H", "2i", 0.0339, 0.2363, 0.7781], ["H", "2i", 0.1251, 0.7311, 0.398], ["H", "2i", 0.1733, 0.9656, 0.8474], ["H", "2i", 0.2363, 0.8214, 0.9928], ["H", "2i", 0.2963, 0.4555, 0.5121], ["H", "2i", 0.3169, 0.4737, 0.0384], ["H", "2i", 0.3099, 0.2117, 0.4455], ["H", "2i", 0.407, 0.8587, 0.8612], ["H", "2i", 0.4266, 0.1178, 0.7191], ["H", "2i", 0.4673, 0.5276, 0.8054], ["H", "2i", 0.4782, 0.6493, 0.3499], ["Cu", "2i", 0.0757, 0.0603, 0.3934], ["C", "2i", 0.0434, 0.6427, 0.2689], ["C", "2i", 0.0525, 0.5076, 0.23], ["C", "2i", 0.1329, 0.6244, 0.369], ["C", "2i", 0.1528, 0.3523, 0.2925], ["C", "2i", 0.1962, 0.0437, 0.1116], ["C", "2i", 0.2088, 0.1897, 0.1364], ["C", "2i", 0.2295, 0.4699, 0.4324], ["C", "2i", 0.2379, 0.3333, 0.3958], ["C", "2i", 0.2695, 0.9141, 0.9159], ["C", "2i", 0.2862, 0.2644, 0.0111], ["C", "2i", 0.3187, 0.1649, 0.9191], ["C", "2i", 0.3401, 0.3962, 0.9698], ["C", "2i", 0.4017, 0.1943, 0.7893], ["C", "2i", 0.4244, 0.426, 0.8395], ["C", "2i", 0.4542, 0.3266, 0.7509], ["O", "2i", 0.1377, 0.9497, 0.1955], ["I", "2i", 0.2711, 0.8659, 0.564]], "relaxed_in": "r²SCAN+rVV10", "starting_structure": "a measured one from the Crystallography Open Database"}, "values": {"sites": {"N1": {"Vzz_1e21_V_per_m2": -6.22, "asymmetry": 0.14, "isotope": "14N", "quadrupole_coupling_size_MHz": 3.07, "highest_NQR_line_MHz": 2.41}, "N2": {"Vzz_1e21_V_per_m2": -7.65, "asymmetry": 0.12, "isotope": "14N", "quadrupole_coupling_size_MHz": 3.78, "highest_NQR_line_MHz": 2.95}, "H1": {"Vzz_1e21_V_per_m2": 2.86, "asymmetry": 0.07, "isotope": "2H", "quadrupole_coupling_size_MHz": 0.198, "highest_NQR_line_MHz": 0.152}, "H2": {"Vzz_1e21_V_per_m2": 2.96, "asymmetry": 0.05, "isotope": "2H", "quadrupole_coupling_size_MHz": 0.204, "highest_NQR_line_MHz": 0.156}, "H3": {"Vzz_1e21_V_per_m2": 2.86, "asymmetry": 0.05, "isotope": "2H", "quadrupole_coupling_size_MHz": 0.198, "highest_NQR_line_MHz": 0.151}, "H4": {"Vzz_1e21_V_per_m2": 2.65, "asymmetry": 0.08, "isotope": "2H", "quadrupole_coupling_size_MHz": 0.183, "highest_NQR_line_MHz": 0.141}, "H5": {"Vzz_1e21_V_per_m2": 2.74, "asymmetry": 0.07, "isotope": "2H", "quadrupole_coupling_size_MHz": 0.189, "highest_NQR_line_MHz": 0.145}, "H6": {"Vzz_1e21_V_per_m2": 2.89, "asymmetry": 0.06, "isotope": "2H", "quadrupole_coupling_size_MHz": 0.2, "highest_NQR_line_MHz": 0.152}, "H7": {"Vzz_1e21_V_per_m2": 2.86, "asymmetry": 0.05, "isotope": "2H", "quadrupole_coupling_size_MHz": 0.198, "highest_NQR_line_MHz": 0.151}, "H8": {"Vzz_1e21_V_per_m2": 2.83, "asymmetry": 0.07, "isotope": "2H", "quadrupole_coupling_size_MHz": 0.196, "highest_NQR_line_MHz": 0.15}, "H9": {"Vzz_1e21_V_per_m2": 2.74, "asymmetry": 0.08, "isotope": "2H", "quadrupole_coupling_size_MHz": 0.19, "highest_NQR_line_MHz": 0.146}, "H10": {"Vzz_1e21_V_per_m2": 2.84, "asymmetry": 0.07, "isotope": "2H", "quadrupole_coupling_size_MHz": 0.196, "highest_NQR_line_MHz": 0.151}, "H11": {"Vzz_1e21_V_per_m2": 2.88, "asymmetry": 0.07, "isotope": "2H", "quadrupole_coupling_size_MHz": 0.199, "highest_NQR_line_MHz": 0.153}, "H12": {"Vzz_1e21_V_per_m2": 2.85, "asymmetry": 0.04, "isotope": "2H", "quadrupole_coupling_size_MHz": 0.197, "highest_NQR_line_MHz": 0.15}, "Cu": {"Vzz_1e21_V_per_m2": -5.39, "asymmetry": 0.37, "Vzz_axis": "towards a neighbouring N", "isotope": "63Cu", "quadrupole_coupling_size_MHz": 28.7, "highest_NQR_line_MHz": 14.7}, "C1": {"Vzz_1e21_V_per_m2": 3.05, "asymmetry": 0.11}, "C2": {"Vzz_1e21_V_per_m2": 2.44, "asymmetry": 0.33}, "C3": {"Vzz_1e21_V_per_m2": 3.3, "asymmetry": 0.03}, "C4": {"Vzz_1e21_V_per_m2": -2.74, "asymmetry": 0.24}, "C5": {"Vzz_1e21_V_per_m2": 2.91, "asymmetry": 0.65}, "C6": {"Vzz_1e21_V_per_m2": 2.16, "asymmetry": 0.4}, "C7": {"Vzz_1e21_V_per_m2": 3.02, "asymmetry": 0.13}, "C8": {"Vzz_1e21_V_per_m2": 2.83, "asymmetry": 0.24}, "C9": {"Vzz_1e21_V_per_m2": 3.56, "asymmetry": 0.11}, "C10": {"Vzz_1e21_V_per_m2": 1.26, "asymmetry": 0.89}, "C11": {"Vzz_1e21_V_per_m2": -3.04, "asymmetry": 0.19}, "C12": {"Vzz_1e21_V_per_m2": 3.08, "asymmetry": 0.25}, "C13": {"Vzz_1e21_V_per_m2": 2.16, "asymmetry": 0.26}, "C14": {"Vzz_1e21_V_per_m2": 2.61, "asymmetry": 0.05}, "C15": {"Vzz_1e21_V_per_m2": 3.6, "asymmetry": 0.1}, "O": {"Vzz_1e21_V_per_m2": -13.0, "asymmetry": 0.25, "isotope": "17O", "quadrupole_coupling_size_MHz": 8.04, "highest_NQR_line_MHz": 2.38}, "I": {"Vzz_1e21_V_per_m2": 37.9, "asymmetry": 0.37, "isotope": "127I", "quadrupole_coupling_size_MHz": 630, "highest_NQR_line_MHz": 184}}}, "ground_state": {"method": "r²SCAN+rVV10", "program": "dft", "energy_above_hull_meV_per_atom": 209, "magnetic_order": "none"}, "notes_on_the_results": {"notes": ["By Löwdin's projections, Cu's d orbitals hold 9.77 electrons, and dxy + dx²−y² − (dxz + dyz)/2 − dz² is +0.10, with z along the axis of Vzz. These counts move charge from anions to cations, so they compare only between sites with like neighbours, and to about 0.03 electron. A positive imbalance makes Vzz more positive, but uneven p orbitals, which aren't counted, often outweigh it.", "Where the asymmetry is near 1, Vzz's sign and axis say little."]}, "run_times": {"this_property": ["r²SCAN+rVV10 single point with electric field gradients (64 atoms, 60 k-points): 25 s on 16 vCPUs (AMD EPYC).", "r²SCAN+rVV10 single point (64 atoms, 60 k-points): 64 s on 16 vCPUs (AMD EPYC).", "Together these used 24 vCPU-minutes."]}}